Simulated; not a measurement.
{"formula": "C8H20Cl4MoO2", "space_group": "P2_1/c", "property": "orbital make-up of the electronic states", "method": {"name": "r²SCAN+rVV10, with Löwdin's projections of the states", "program": "our DFT code", "known_error": "In our tests on 61 crystals, our DFT code and VASP agreed within 0.05 eV on a centre and 1 point on a share nine times in ten, but another choice of orbitals often changes a share by 10 to 60% of itself, and typically moves a centre by 0.1 eV, or by 0.3 for an early metal's d and 0.7 for a metal's p."}, "notes": ["Our DFT code projects the states on free atoms' orbitals, made orthogonal by Löwdin's method, and our own script averages over energy, so counts and shares are approximate.", "A shell's centre is the mean energy of the middle 80% of its filled states, over all its element's atoms, and its marks are the means around their 10% and 90% points. Its count includes its share of the bonds, so a formally empty shell has one too.", "What a shell has below the lowest energy that is counted, as in the 2s bands of N, O and F, is left out, so its count can be short.", "Energies are from the valence-band top, and states are counted down to −12 eV. A shell may have gaps between its marks, so its centre is a mean and needn't be a level. Weight in a distant band can pull a mark far out, and the centre too.", "The shares of the highest filled and the lowest empty state are means over any states that are degenerate with them. Those within 0.3 eV can differ, since a flatter band nearby can outweigh that state.", "The rest of the states lies in shells that aren't named, such as most elements' outer s, or in no orbital, as between the atoms. Most metals' empty p shells aren't projected on, so their neighbours' counts and shares take in part of that weight.", "The remaining notes are on the crystal's structure and ground state.", "Without a U, the gap in r²SCAN+rVV10 of a compound with moments on an open d shell can be several times too narrow.", "r²SCAN+rVV10 can choose the wrong magnetic order, or give one to a crystal that really has none."], "caution": "The crystal's structure or ground state is in some doubt; see the notes after the results.", "structure": {"cell": {"a": 7.528, "b": 11.042, "c": 9.773, "beta": 120.13}, "sites": [["Mo", "2a", 0, 0, 0], ["H", "4e", 0.038, 0.2497, 0.9117], ["H", "4e", 0.1206, 0.6559, 0.9415], ["H", "4e", 0.1258, 0.5574, 0.0867], ["H", "4e", 0.191, 0.7269, 0.2695], ["H", "4e", 0.3533, 0.6308, 0.1247], ["H", "4e", 0.3127, 0.1199, 0.5737], ["H", "4e", 0.445, 0.535, 0.6708], ["H", "4e", 0.4579, 0.59, 0.9276], ["H", "4e", 0.4743, 0.6896, 0.6407], ["H", "4e", 0.4738, 0.2412, 0.5927], ["C", "4e", 0.1272, 0.7408, 0.1429], ["C", "4e", 0.1871, 0.6416, 0.0684], ["C", "4e", 0.4228, 0.6266, 0.6995], ["C", "4e", 0.4732, 0.1467, 0.6248], ["O", "4e", 0.1981, 0.6396, 0.6233], ["Cl", "4e", 0.1964, 0.0441, 0.8772], ["Cl", "4e", 0.2012, 0.1343, 0.2119]], "relaxed_in": "r²SCAN+rVV10", "starting_structure": "a measured one from the Crystallography Open Database"}, "values": {"filled_shells": {"Mo 4d": {"electrons_per_atom": 4.1, "centre_eV": -3.03, "lower_mark_eV": -6.1, "upper_mark_eV": -0.1}, "H 1s": {"electrons_per_atom": 0.7, "centre_eV": -5.49, "lower_mark_eV": -9.9, "upper_mark_eV": -3.3}, "C 2p": {"electrons_per_atom": 3.0, "centre_eV": -5.42, "lower_mark_eV": -8.6, "upper_mark_eV": -3.3}, "O 2p": {"electrons_per_atom": 4.2, "centre_eV": -6.02, "lower_mark_eV": -9.4, "upper_mark_eV": -2.3}, "Cl 3p": {"electrons_per_atom": 5.5, "centre_eV": -2.61, "lower_mark_eV": -4.4, "upper_mark_eV": -1.5}}, "shares_within_0.3_eV_of_the_valence_band_top_percent": {"Mo 4d": 57, "Cl 3p": 40, "C 2p": 1, "H 1s": 1, "the rest": 2}, "shares_within_0.3_eV_of_the_conduction_band_bottom_percent": {"Mo 4d": 65, "Cl 3p": 17, "O 2p": 13, "H 1s": 1, "C 2p": 1, "the rest": 3}, "shares_of_the_highest_filled_state_percent": {"Mo 4d": 56, "Cl 3p": 40, "C 2p": 1, "the rest": 2}, "shares_of_the_lowest_empty_state_percent": {"Mo 4d": 66, "Cl 3p": 15, "O 2p": 13, "H 1s": 1, "C 2p": 1, "the rest": 3}, "other_spins_edge_below_the_valence_band_top_eV": 1.33, "other_spins_edge_above_the_conduction_band_bottom_eV": 0.88, "top_and_bottom_have_opposite_spins": false}, "ground_state": {"method": "r²SCAN+rVV10", "program": "our DFT code", "energy_above_hull_meV_per_atom": 88, "magnetic_order": "ferromagnetic", "kind_of_order_is_decided_in_this_method": false}, "notes_on_the_results": {"notes": ["The remaining notes are on the crystal's structure and ground state.", "Its volume ends 7% smaller than in the measured structure from which it began. The calculation leaves out thermal and zero-point expansion.", "The magnetic order is undecided, since the lowest states are too close to rank with confidence. The spins lie 7.4 Å or more apart and hardly couple, so they would be paramagnetic at all but the lowest temperatures."]}, "run_times": {"this_property": ["Our DFT code, r²SCAN+rVV10 single point with density of states (70 atoms, 48 k-points, 280-point k-mesh for the density of states, spin-polarised): 3.0 min on 16 vCPUs (AMD EPYC)."]}}